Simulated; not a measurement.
{"formula": "GaS", "space_group": "P6_3/mmc", "property": "core-level shift in X-ray photoemission", "of": {"line": "S 2p", "reference": "2H-TaS₂, in space group 194"}, "method": {"name": "r²SCAN without spin–orbit coupling, with a core electron taken out of one atom in a supercell of 72 atoms, and the valence electrons relaxed (ΔSCF). Our own script subtracts the reference crystal's result", "program": "VASP 6.6.1, with our DFT code and pydefect 0.10.1 for a charged supercell's images", "known_error": "In our tests on 31 lines of mostly covalent crystals with a gap and no oxygen or halogen, it missed the measured shifts by 0.3 eV on average, usually too high, and by about 0.9 in diamond, AlN and ZnS, while in ionic oxides most shifts were about 1 eV too high."}, "notes": ["The hole leaves the supercell charged. The screening part includes a correction of +0.27 eV for its periodic images, with the electrons' permittivity of 4.8 to 6.4 that our DFT code gives in r²SCAN.", "Counted from the valence band's top, as the known error's measurements of such crystals are too, a shift tells as much of that top as of the atom's charge. Counted from the Fermi level, as most spectra are, the line would lie higher by up to that top's real distance from the conduction band. The top is r²SCAN's, whose error differs between kinds of state, so a small shift between two crystals with unlike tops may be the functional's.", "A positive shift is a higher binding energy than the reference's. The initial-state part is from the level's depth in the ground state, and the screening part is positive where the hole is screened less well than in the reference. Satellites, vibrations and surfaces are left out.", "The level's depth is from the crystal's own cell, and the screening part from two runs of the supercell with the same settings, with the hole and without. There the hole's atom is a species of its own, and the others may have softer PAW files.", "The reference was calculated at its measured structure.", "The remaining notes are on the crystal's structure and ground state.", "The gap in r²SCAN+rVV10 is typically 20 to 30% too narrow, by our tests."], "structure": {"cell": {"a": 3.579, "c": 15.565}, "sites": [["Ga", "4f", "1/3", "2/3", 0.1717], ["S", "4f", "1/3", "2/3", 0.6029]], "relaxed_in": "r²SCAN+rVV10", "starting_structure": "a measured one from the Crystallography Open Database"}, "values": {"binding_energy_from_the_valence_band_top_eV": 161.79, "binding_energy_shift_eV": 0.98, "initial_state_part_eV": 0.35, "screening_part_eV": 0.63, "counted_from": "the valence band's top", "reference_counted_from": "the Fermi level"}, "ground_state": {"method": "r²SCAN+rVV10", "program": "our DFT code", "energy_above_hull_meV_per_atom": 0, "magnetic_order": "none"}, "run_times": {"this_property": ["Our DFT code, r²SCAN DFPT permittivity and Born charges with their ground state (8 atoms, 128 k-points, 128-point k-mesh for the field's response in a reduced basis): 52 s on 16 vCPUs (Intel Xeon).", "pydefect, image-charge correction: 1 s on 4 vCPUs (AMD EPYC).", "Its runs, timed or not, include those on its reference."]}}